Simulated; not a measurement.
{"formula": "Zr8Sn4CN3", "space_group": "P-3m1", "property": "Bader charges", "method": {"name": "r²SCAN, with Bader's analysis of the density", "program": "our DFT code", "known_error": "In our tests on over 100 crystals, our DFT code's and VASP's mean charges of an element differed by 0.01 e in the median, and by about 0.3 e at most, in perchlorates, where our DFT code's match a calculation with all the electrons."}, "notes": ["Sites are numbered by element in the order of the structure's list, and are given only where an element's atoms differ by 0.05 e or more.", "A Bader charge is not an oxidation state: in a salt it's usually smaller, and in an alloy it also counts how the atoms share the space.", "Our own script averages the atoms' charges, and gives any maximum of the density on a bond between two like atoms of a non-metal or metalloid to those atoms.", "Electrons between the atoms, as in an electride, count as an atom's unless the density has a maximum there.", "The values leave out spin–orbit coupling."], "values": {"mean_charges_e": {"Zr": 1.53, "Sn": -1.02, "C": -2.19, "N": -1.98}, "charges_of_unlike_sites_e": {"Zr1": 1.59, "Zr2": 1.51, "Zr3": 1.5, "Zr4": 1.5}, "mean_basin_volumes_Å3": {"Zr": 14.4, "Sn": 27.9, "C": 14.5, "N": 12.8}}, "structure": {"cell": {"a": 3.323, "c": 29.271}, "sites": [["Zr", "2d", "1/3", "2/3", 0.0432], ["Zr", "2d", "1/3", "2/3", 0.2081], ["Zr", "2d", "1/3", "2/3", 0.5425], ["Zr", "2d", "1/3", "2/3", 0.7068], ["Sn", "2d", "1/3", "2/3", 0.3753], ["Sn", "2d", "1/3", "2/3", 0.874], ["C", "1a", 0, 0, 0], ["N", "1b", 0, 0, 0.5], ["N", "2c", 0, 0, 0.2505]], "relaxed_in": "r²SCAN", "starting_structure": "a calculated one, made by putting other elements into a structure from the Materials Project or the Crystallography Open Database and relaxing it with the learned potential PET-OMat"}, "ground_state": {"method": "r²SCAN", "program": "our DFT code", "energy_above_hull_meV_per_atom": 43, "magnetic_order": "none"}, "run_times": {"this_property": ["Our DFT code, r²SCAN single point with Bader charges (16 atoms, 441 k-points): 16 s on 16 vCPUs (AMD EPYC)."]}}